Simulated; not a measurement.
{"film": "amorphous Ga–Zn oxide (Ga:Zn = 1:1)", "defect": "one added H", "method": "Plane-wave PAW DFT in VASP 6.6.1, with the potentials In_d, Ga_d_GW, Zn, O and H, at 450 eV, in a periodic amorphous cell of about 72 metal atoms, made self-consistent at the one k-point (¼, ¼, ¼). Each run begins with a rough one in PBEsol, which in a charged cell gives a BRMIX warning, as it starts from neutral atoms. Every run is a single point at a structure that r²SCAN relaxed in our DFT code, in a cell that a learned potential had quenched. A defect's structure is a minimum from a search about one site. It needn't be the lowest there, nor its charge the stable one. The cell has one defect for about 100 O, and a uniform background cancels any charge. Its O are matched to the perfect film's by the least movement, which also names any vacant site, and a distance from the defect is from the nearest of that site and its H. r²SCAN and LAK are meta-GGAs, and HSE06 is a screened hybrid. A quadrupole coupling, as NMR sees it, is C_Q = eQV_zz/h, where V_zz is the largest principal value in size of the electric field gradient at the nucleus, with the atoms at rest and no spin. η is that tensor's asymmetry, from 0 to 1, and near 1 the sign of C_Q means little. Q is 2.85783 for ²H, −25.58 for ¹⁷O, 772 for ¹¹⁵In, 107 for ⁷¹Ga and 122 for ⁶⁷Zn, in mb (Pyykkö, Mol. Phys. 116, 1328, 2018), the last good to 8%. The cores are frozen, so their polarisation is left out. The atoms described are any H, any hydroxyl's O, the nearest metal to any H on metal and, where electrons are trapped, the nearby metal or pair of metals whose spheres gain most s electrons in r²SCAN. Beside an H, those must also match the metals that hold the electrons in our DFT code. If that leaves no O or no metal, the most changed one is added, which is that within 4 Å whose 1s level the defect moves most, up or down. In, Ga and Zn count as bonded to O within 2.65, 2.35 and 2.5 Å, and to H within 2.45, 2.2 and 2.25, and H to O within 1.3.", "film's_making": "The film is modelled by 8 cubic, periodic and stoichiometric cells of 162 atoms, with no surface and no hydrogen of their own. A learned potential cooled each from a melt, at 10 K/ps from 1,900 to 700 K, at no pressure. r²SCAN relaxed the cells to zero pressure, though a cube keeps a shear stress of about 1 GPa, and aged them: it put a vacancy (neutral, and +2) or a proton at each O, or a hydride beside each metal atom, relaxed, undid that and relaxed again, and kept any form that was over 0.04 eV lower with no O–O or metal–metal bond. A wider search can still find lower ones. A sputtered or ALD film isn't made so, and its structure may differ.", "known_errors": "Against PySCF's r²SCAN with all electrons in 11 small molecules, the gradients at In, Ga and Zn were on average 10 to 12% too small with the usual potentials, and 2 to 4% with semicore ones, which free the next s and p shells. With either they were about 4% too small at O, and 3% too large at H. In four cells of amorphous InGaZnO₄, semicore potentials raised In's by 10%, Ga's by 9% and Zn's by 4%. No value here is corrected for that. In five defects' cells with the usual potentials, a cutoff of 600 eV or four k-points moved an element's in r²SCAN by under 1% on average. No larger cell was tried, and no second code has repeated a film.", "lab_check": "Against seven measured couplings of Zn, Ga and O in crystalline oxides and hydroxides, r²SCAN's median miss was 20%, which misses our bar of 15%, LAK's 20% and HSE06's 18%. r²SCAN's were 20 to 26% too small at three Ga, 43% at the one Zn, and up to 17% too large at three O. With semicore potentials, which we tried afterwards, its median miss was 18%. We found none at In or H, or in a film.", "series": "Quadrupole couplings: added H atoms in amorphous Ga–Zn oxide (Ga:Zn = 1:1)", "cell": {"name": "cell 3, site 89", "atoms_with_no_defect": "Ga36 Zn36 O90", "side_Å": 12.71, "film's_density_g/cm³": 5.17}, "charge": "−1", "hydrogen_is": "H on metal", "atoms_within_4_Å_of_the_defect_or_described_below,_by_their_numbers_in_this_cell,_xyz_in_Å": "H 162: 0.00 0.00 0.00; Zn 60: 0.49 0.93 1.39; Zn 36: -1.51 -0.96 0.13; Zn 42: 1.41 -1.72 0.50; Zn 43: 1.67 1.26 -1.09; O 73: -2.35 0.54 -0.80; O 100: 2.06 -0.93 -1.20; O 154: 1.52 -0.57 2.05; Zn 65: -1.50 2.22 -0.25; O 148: -0.42 -2.73 0.22; O 139: 0.11 2.39 -1.40; O 89: -1.74 -0.81 2.10; O 120: -0.96 2.15 1.72; O 156: 2.25 1.79 0.78; Zn 37: 1.30 -2.11 -2.62; O 136: -0.56 -2.28 -2.76; Zn 58: -2.30 1.03 2.63; O 90: -0.03 0.43 -3.67; Ga 9: -0.39 2.18 -3.12; Zn 68: 3.16 0.59 2.14; O 146: -3.34 -1.94 0.03; Zn 63: -1.15 -3.49 -1.44", "about_this_form": ["This form came from a search for H on metal, which usually isn't the lowest at this charge: in r²SCAN a hydroxyl beside a metal–metal bond is often lower.", "The film doesn't go back once this defect is undone, so its changes include a lasting rearrangement."], "nuclei": [{"nucleus": "²H of atom 162", "is": "an H on metal", "neighbours_(and_how_many_O_each_metal_has)": "Zn at 1.74 Å (3 O), Zn at 1.79 Å (4 O); nearest O at 2.54 and 2.56 Å", "C_Q_MHz": {"r²SCAN": 0.035, "LAK": 0.036, "HSE06": 0.038}, "η": {"r²SCAN": 0.49, "LAK": 0.48, "HSE06": 0.5}}, {"nucleus": "¹⁷O of atom 156", "is": "the most changed O within 4 Å", "neighbours_(and_how_many_O_each_metal_has)": "Zn at 1.94 Å (4 O), Zn at 2.03 Å (4 O), Zn at 2.03 Å (4 O), Zn at 2.06 Å (3 O)", "from_the_defect_Å": 2.98, "in_the_perfect_film": "Zn at 1.89 Å (4 O), Zn at 1.90 Å (4 O), Zn at 1.91 Å (4 O)", "moved_from_there_Å": 0.29, "in_the_perfect_film_in_r²SCAN": {"C_Q_MHz": 5.2, "η": 0.5}, "C_Q_MHz": {"r²SCAN": -2.75, "LAK": -2.54, "HSE06": -2.87}, "η": {"r²SCAN": 0.62, "LAK": 0.59, "HSE06": 0.64}}, {"nucleus": "⁶⁷Zn of atom 60", "is": "the nearest metal to an H on metal", "neighbours": "O at 1.93, 1.93 and 2.06 Å; H at 1.74 Å; nearest metal Zn at 2.76 Å", "from_the_defect_Å": 1.74, "in_the_perfect_film": "O at 1.91, 1.92, 1.96 and 2.31 Å; nearest metal Zn at 2.63 Å", "moved_from_there_Å": 1.23, "in_the_perfect_film_in_r²SCAN": {"C_Q_MHz": 36.5, "η": 0.54}, "C_Q_MHz": {"r²SCAN": -25.4, "LAK": -25.3, "HSE06": -26.3}, "η": {"r²SCAN": 0.42, "LAK": 0.43, "HSE06": 0.41}}], "other_atoms_within_4_Å": {"columns": "the atom (and its neighbours), its distance from the defect in Å, C_Q in MHz in the perfect film in r²SCAN, the same here in r²SCAN, LAK and HSE06, and η here in r²SCAN", "rows": ["Zn 36 (4 O and 1 H, was 4 O) 1.79 -18.5 15.2 15.7 15.7 0.80", "Zn 42 (4 O) 2.28 18.0 11.8 12.0 12.3 0.68", "Zn 43 (4 O) 2.35 34.3 25.5 26.1 26.0 0.26", "O 73 (GaZn2) 2.54 5.27 -4.56 -4.30 -4.72 0.86", "O 100 (GaZn3) 2.56 3.86 3.38 3.23 3.47 0.47", "O 154 (Zn4) 2.62 -1.40 -1.28 -1.18 -1.29 0.79", "Zn 65 (4 O) 2.69 -13.2 13.7 13.8 13.9 0.78", "O 148 (GaZn3) 2.77 2.93 3.50 3.34 3.63 0.50", "O 139 (GaZn2) 2.78 4.98 5.04 4.68 5.15 0.33", "O 89 (GaZn2, was GaZn3) 2.85 -3.69 -3.58 -3.43 -3.73 0.77", "O 120 (Zn4) 2.91 -2.67 2.07 1.90 2.11 0.46", "Zn 37 (4 O) 3.61 -17.8 -18.7 -18.7 -19.3 0.71", "O 136 (GaZn2) 3.62 -4.13 4.72 4.29 4.95 0.65", "Zn 58 (4 O) 3.64 23.9 11.7 11.8 12.0 0.55", "O 90 (Ga2Zn) 3.69 5.38 5.41 5.07 5.58 0.59", "Ga 9 (4 O) 3.83 -19.9 -19.2 -19.1 -20.1 0.17", "Zn 68 (4 O) 3.86 -23.9 -22.8 -22.8 -23.9 0.04", "O 146 (Ga2Zn) 3.86 5.43 5.70 5.30 5.87 0.81", "Zn 63 (4 O) 3.95 18.3 21.9 22.2 22.1 0.04"]}, "run_times": ["r²SCAN ground state, with core levels and field gradients, in VASP, 2 runs (162 to 163 atoms): 385 to 774 s each on 16 vCPUs (Intel Xeon).", "LAK ground state, with core levels and field gradients, in VASP (163 atoms): 600 s on 16 vCPUs (AMD EPYC).", "HSE06 ground state, with core levels and field gradients, in VASP (163 atoms): 3,515 s on 16 vCPUs (AMD EPYC)."]}